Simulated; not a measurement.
{"material": "amorphous Sb₂₁As₁₀Se₆₉", "family": "selector and phase-change alloys", "design": {"base": "Se", "second": "Sb", "second_percent": 21, "third": "As", "third_percent": 10, "fourth": null, "fourth_percent": 0}, "nominal_atomic_percent": {"As": 10.0, "Sb": 21.0, "Se": 69.0}, "method": "One cell of this glass. A learned potential (a NEP) made a melt of about 100 atoms at 1400 K. The DFT code then cooled it on r²SCAN+rVV10's own forces, from 1200 to 300 K at 14 K/ps under 0.3 GPa, at Γ, with large-core PAW datasets, a cutoff of 300 eV, a smearing of 0.15 eV, steps of 10 fs and a loose convergence of the electrons. It then relaxed the atoms and the volume at 0 K, with its usual datasets. One cell's values scatter about the glass's. The load was chosen to bring six trial glasses near their measured densities when a learned potential cooled them. So fast a quench leaves more disorder than a real glass has, and the composition may really crystallise or unmix. The DFT code calculated the cells in r²SCAN+rVV10 at Γ, without spin. A cell counts as relaxed if no force is over 0.15 eV/Å. A learned potential proposes how the ions follow a strain or a field, and directions in which it slides are pinned. That can leave one cell's modulus a fifth too high. The moduli are Voigt's averages, an upper bound. Neighbours are counted within 0.4 Å of the sum of their covalent radii but not across four-membered rings, and their means are over the atoms. The mean bond length averages each kind of bond's median. The formation energy is from the elements' crystals, in the same build and at the same cutoff but on their own k-meshes, with no correction. The electrons' responses are plain r²SCAN's. ε∞ and the Born charges are by perturbation theory, on a shifted 2×2×2 mesh. The spectrum is the DFT code's, of independent electrons on a 2×2×2 mesh, with the empty bands raised by HSE06's shift. Tauc's line is fitted where α is 100,000 to 400,000 per cm. The index is at 1550 nm, from that spectrum alone. The index leaves out the defects' absorption, below the Tauc gap or under 0.25 eV in r²SCAN. From that cut up to the foot of the range of Tauc's fit, or to 0.2 eV above the cut if that is higher, ε₂ is capped by a curve of Tauc's form, (1 − cut/E)², which is scaled to meet the spectrum there, so that ε₂ falls to zero with no step. That shape is a choice. The cut, and the share of ε₂ that the cap keeps, are the whole glass's. A nearly gapless cell's index can be a fifth from the others'. In plain r²SCAN this cell's gap is 1.14 eV at Γ, but 0.98 eV on the spectrum's mesh, so a gap at Γ overstates its band gap.", "check_against_measurements": "None of these values has been checked against measurements.", "atoms_in_the_cell": {"As": 10, "Sb": 20, "Se": 67}, "density_g_per_cm3": 4.823, "youngs_modulus_gpa": null, "mean_coordination": 2.33, "mean_bond_length_angstrom": 2.522, "formation_energy_ev_per_atom": -0.073, "static_dielectric_constant": 16.525, "refractive_index": 3.036, "tauc_gap_ev": 1.399, "bulk_modulus_gpa": null, "shear_modulus_gpa": null, "electronic_dielectric_constant": 9.232, "hse06_gap_between_levels_at_gamma_ev": 1.582, "failures": [], "structure_relaxed_by_dft": {"cubic_cell_side_angstrom": 14.29, "positions_angstrom": {"As": [[8.187, 10.622, 12.8], [0.949, 10.153, 12.258], [11.267, 7.512, 2.024], [12.766, 2.312, 0.548], [8.662, 8.277, 10.158], [2.791, 7.764, 6.28], [0.352, 0.76, 0.871], [7.491, 0.434, 13.663], [5.75, 2.07, 6.787], [11.547, 12.142, 2.439]], "Sb": [[9.62, 0.011, 7.772], [1.624, 10.133, 3.756], [10.643, 13.249, 12.894], [13.237, 0.33, 7.13], [7.12, 8.149, 7.05], [0.687, 6.916, 12.991], [2.827, 4.41, 7.977], [0.348, 5.452, 2.652], [12.219, 3.489, 9.203], [1.591, 3.762, 11.849], [5.866, 11.69, 11.655], [3.783, 1.303, 10.159], [5.396, 5.5, 3.11], [3.441, 1.807, 3.018], [8.813, 3.501, 4.642], [10.579, 4.849, 13.586], [4.147, 8.215, 9.579], [3.691, 11.36, 0.447], [0.501, 10.899, 7.804], [13.494, 7.192, 7.887]], "Se": [[10.196, 5.317, 1.877], [6.384, 3.565, 1.639], [4.531, 6.146, 6.778], [13.111, 7.362, 3.566], [8.157, 3.814, 12.927], [6.896, 6.759, 0.507], [10.579, 1.15, 0.822], [5.571, 13.117, 5.698], [1.406, 8.897, 9.254], [0.216, 2.748, 5.197], [6.089, 9.028, 0.776], [6.954, 6.727, 9.185], [11.804, 5.792, 6.35], [10.552, 0.064, 2.886], [1.829, 2.676, 1.135], [1.485, 0.881, 4.501], [5.443, 10.245, 8.013], [2.558, 5.711, 10.194], [3.993, 2.68, 12.336], [10.268, 7.353, 13.022], [13.106, 4.793, 11.177], [10.133, 8.442, 3.972], [3.636, 13.841, 13.88], [10.571, 6.926, 10.673], [3.193, 7.948, 3.931], [3.313, 5.672, 0.566], [6.078, 14.161, 7.735], [8.769, 10.129, 3.108], [7.507, 5.712, 4.632], [13.026, 3.542, 3.525], [9.983, 11.196, 11.304], [13.878, 1.317, 12.928], [5.233, 5.753, 13.489], [3.603, 3.976, 4.367], [13.29, 8.84, 12.749], [2.437, 14.168, 7.683], [2.305, 7.853, 0.575], [12.876, 12.478, 5.626], [11.797, 13.028, 8.631], [2.923, 12.463, 9.179], [8.599, 12.456, 0.095], [10.397, 1.982, 10.444], [5.2, 3.227, 8.877], [11.106, 1.628, 6.367], [1.899, 13.046, 11.255], [14.056, 12.004, 11.292], [3.415, 11.881, 2.979], [4.723, 9.098, 11.842], [7.633, 13.458, 4.558], [1.173, 10.9, 0.308], [1.0, 6.093, 6.278], [9.25, 12.423, 5.884], [5.553, 0.078, 0.812], [10.462, 5.172, 8.191], [13.145, 9.32, 6.507], [8.034, 2.781, 7.034], [8.599, 3.5, 10.65], [13.717, 12.632, 3.411], [9.384, 9.011, 7.983], [2.415, 11.119, 5.998], [7.073, 11.242, 9.387], [12.465, 12.302, 0.232], [13.544, 5.435, 0.278], [7.076, 14.257, 11.454], [7.076, 2.051, 3.309], [1.361, 2.237, 9.744], [6.533, 9.373, 3.042]]}}, "notes_on_the_results": {"why_null": "Values of youngs_modulus_gpa, bulk_modulus_gpa and shear_modulus_gpa that aren't known to be sound are left out."}, "run_times": ["melt and quench on a learned NEP in LAMMPS, and an anneal on PET-MAD-S 1.6, of which only 4 hot melts are used here, 6 runs (97 to 103 atoms): 1,151 to 1,372 s each on 4 vCPUs (AMD EPYC).", "r²SCAN+rVV10 dynamics in the DFT code, for one of a quench's four stages, 16 runs (97 to 103 atoms): 201 to 318 s each on one H100.", "r²SCAN+rVV10 relaxation, 4 runs (97 to 103 atoms): 121 to 197 s each on 8 vCPUs (AMD EPYC).", "r²SCAN optical spectrum and HSE06 levels in the DFT code, 4 runs (97 to 103 atoms): 208 to 354 s each on 16 vCPUs (Intel Xeon).", "r²SCAN+rVV10 elastic constants in the DFT code, with the ions' moves proposed by the learned potential PET-MAD-S 1.6, 4 runs (97 to 103 atoms): 191 to 436 s each on 16 vCPUs (AMD EPYC, Intel Xeon).", "r²SCAN response to a field in the DFT code, 3 runs (97 to 103 atoms): 22 to 25 s each on one H100.", "r²SCAN+rVV10 force constants in the DFT code, along moves proposed by the learned potential PET-MAD-S 1.6, 3 runs (97 to 103 atoms): 128 to 147 s each on 16 vCPUs (AMD EPYC)."]}